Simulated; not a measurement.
{"formula": "ZrTiW4", "space_group": "F-43m", "property": "Bader charges", "method": {"name": "r²SCAN, with Bader's analysis of the density", "program": "our DFT code", "known_error": "In our tests on over 100 crystals, our DFT code's and VASP's mean charges of an element differed by 0.01 e in the median, and by about 0.3 e at most, in perchlorates, where our DFT code's match a calculation with all the electrons."}, "notes": ["A Bader charge is not an oxidation state: in a salt it's usually smaller, and in an alloy it also counts how the atoms share the space.", "Our own script averages the atoms' charges, and gives any maximum of the density on a bond between two like atoms of a non-metal or metalloid to those atoms.", "Electrons between the atoms, as in an electride, count as an atom's unless the density has a maximum there.", "The values leave out spin–orbit coupling."], "structure": {"cell": {"a": 7.54}, "sites": [["Zr", "4a", 0, 0, 0], ["Ti", "4c", 0.25, 0.25, 0.25], ["W", "16e", 0.6249, 0.6249, 0.6249]], "relaxed_in": "r²SCAN", "starting_structure": "a calculated one from the Materials Project"}, "values": {"mean_charges_e": {"Zr": 1.55, "Ti": 1.41, "W": -0.74}, "mean_basin_volumes_Å3": {"Zr": 14.1, "Ti": 11.3, "W": 20.4}}, "ground_state": {"method": "r²SCAN", "program": "our DFT code", "energy_above_hull_meV_per_atom": 65, "magnetic_order": "none"}, "run_times": {"this_property": ["Our DFT code, r²SCAN single point with Bader charges (6 atoms, 1,024 k-points): 23 s on 4 vCPUs (AMD EPYC)."]}}